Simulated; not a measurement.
{"formula": "La2Pt3CuSi4", "space_group": "P-4m2", "property": "surface energy and work function", "of": {"face": "(0 0 1)", "terminations": ["half a plane of La, with Si at 1.21 Å beneath it as cut", "half a plane of La, with Pt at 1.28 Å beneath it as cut"]}, "method": {"name": "r²SCAN on a slab", "program": "dft", "known_error": "In our r²SCAN tests, work functions were 0.2 eV too low on average and up to 0.7 (37 faces of 16 crystals), and five elements' mean surface energies within 21% of measurement; compounds' are untested."}, "notes": ["The surface stress is rough: in our test on one face of a metal, it went from 0.8 to 1.9 N/m with the mesh and the thickness.", "The cut leaves half of one plane on each side, and a face that ends in a whole plane can have very different values.", "The cut breaks 21.9 La–Si (3.25 to 3.26 Å), 16.4 La–Pt (3.27 to 3.28 Å), 5.5 La–Cu (3.27 Å) and 5.5 Pt–Si (2.49 Å) bonds per nm², for the two new faces together.", "The slab's two sides differ, so its energy and stress are their means, and any pair of numbers is in the order of the terminations.", "The slab is bare and stoichiometric. A learned potential (PET-OMat) chose its cut and starting positions, from which r²SCAN relaxed it, with its middle held. A reconstruction may have been missed, and no other thickness was tried.", "The values leave out spin–orbit coupling."], "structure": {"cell": {"a": 4.272, "c": 9.897}, "sites": [["La", "2g", 0, 0.5, 0.2507], ["Pt", "1a", 0, 0, 0], ["Pt", "2g", 0, 0.5, 0.6199], ["Cu", "1b", 0.5, 0.5, 0], ["Si", "1c", 0.5, 0.5, 0.5], ["Si", "1d", 0, 0, 0.5], ["Si", "2g", 0, 0.5, 0.8714]], "relaxed_in": "r²SCAN", "starting_structure": "a calculated one from the Alexandria database", "slab": {"atoms": 40, "thickness_A": 19.8, "surface_cell": {"a": 4.27, "b": 8.54, "gamma": 90.0}}}, "values": {"mean_surface_energy_J_per_m2": 1.65, "work_function_eV": [2.31, 2.17], "mean_tensile_surface_stress_averaged_over_directions_N_per_m": 0.9, "outer_atoms_move_out_from_slab_middle_A": [{"La": -0.3}, {"La": -0.23}]}, "ground_state": {"method": "r²SCAN", "program": "dft", "energy_above_hull_meV_per_atom": 0, "magnetic_order": "none"}, "notes_on_the_results": {"notes": ["Another cut of this face gives 1.7 J/m², as the mean of its two sides."]}, "run_times": {"this_property": ["The learned potential PET-OMat, first guess at the structure, which DFT may not use (10 atoms): 7 s on 4 vCPUs (AMD EPYC).", "The learned potential PET-OMat, screening and relaxations of candidate slabs, 3 runs (at most 112 atoms): from 29 s (1 face) to 3.6 min (13 faces) on 16 vCPUs, summing to 4.7 min.", "r²SCAN relaxation in a fixed cell, 4 runs (cell with vacuum): from 44 s (20 atoms, 81 k-points, 4 steps) to 2.5 min (30 atoms, 36 k-points, 6 steps) on 16 vCPUs, summing to 5.0 min.", "r²SCAN single point, 8 runs: from 17 s (10 atoms, 1,183 k-points) to 93 s (40 atoms, 91 k-points, cell with vacuum) on 16 vCPUs, summing to 7.0 min.", "Together these used 4.5 vCPU-hours.", "These runs were for 4 cuts of its faces together."]}}